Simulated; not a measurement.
{"series": "Permittivity and gap: perovskite CaTiO₃ with 1 M for Ca and 1 Nb for Ti in 8 formula units, with its cations in a quasi-random order, stress-free", "what_changes": "M", "about": "These values are gathered from the members' own records, and the series may have further members that aren't given here. A pair of members is compared in the methods that have both. The methods disagree on it if two put it in opposite orders, each by more than any stated margin, and it's otherwise too close to tell if one is within that margin. Signs are counted likewise. A percentage is null where the mean size is within the margin. Agreement between methods doesn't show that they're right.", "quantities": [{"quantity": "1000 over the mean static permittivity", "methods_and_checks": ["DFT in VASP at 0 K, in small ordered cells, from structures that the learned potential PET-MAD proposed. Each functional has its own relaxations. A ferroelectric cell's permittivity is that of one frozen domain. So a dopant or strain that makes it more polar can lower it here, and yet raise it at room temperature, by bringing the Curie point nearer. No such permittivity has a check against measurements. Of the checks against measurements that bear on such cells, r²SCAN+rVV10 passed 2 and missed 3, as the members' records say. It missed the check of changes with doping and alloying. A doped cell is one arrangement in one shape of cell, either of which can decide the sign of a change. Undoped CaTiO₃'s permittivity in r²SCAN+rVV10 is about 290 to 590 along its axes, against a measured 170 at room temperature (quoted by Železný and others)."], "members": [{"member": "K", "note": "By formal charges, its ions' shifts give a polarisation in µC/cm² of 12.9 in r²SCAN+rVV10, 14 in PBEsol and 9.1 in the LDA. Its own record lists a doubt.", "r²SCAN+rVV10": 5.6, "PBEsol": 5.8, "LDA": 3.9}, {"member": "Na", "note": "By formal charges, its ions' shifts give a polarisation in µC/cm² of 12 in r²SCAN+rVV10, 13.2 in PBEsol and 9.2 in the LDA. Its own record lists a doubt.", "r²SCAN+rVV10": 4.9, "PBEsol": 4.7, "LDA": 6.2}], "agreement": {"margin": 0.3, "all methods": {"on_each_member's_sign": {"agree": 2, "disagree": 0}, "on_each_pair's_order": {"agree": 0, "disagree": 1}}, "PBEsol against r²SCAN+rVV10": {"on_each_member's_sign": {"agree": 2, "disagree": 0}, "on_each_pair's_order": {"agree": 1, "disagree": 0}, "mean_difference": 0.0, "mean_absolute_difference_as_percent_of_the_mean_size": 3.8, "mean_absolute_difference_in_changes_between_members_as_percent_of_their_mean_size": 57.1}, "LDA against r²SCAN+rVV10": {"on_each_member's_sign": {"agree": 2, "disagree": 0}, "on_each_pair's_order": {"agree": 0, "disagree": 1}, "mean_difference": -0.2, "mean_absolute_difference_as_percent_of_the_mean_size": 28.6, "mean_absolute_difference_in_changes_between_members_as_percent_of_their_mean_size": 428.6}}}, {"quantity": "the permittivity between fields of ±1 MV/cm along the most polarisable axis", "methods_and_checks": ["DFT in VASP at 0 K, in small ordered cells, from structures that the learned potential PET-MAD proposed. Each functional has its own relaxations. Of the checks against measurements that bear on such cells, r²SCAN+rVV10 passed none and missed 1, as the members' records say. A doped cell is one arrangement in one shape of cell, either of which can decide the sign of a change."], "members": [{"member": "K", "note": "Its own record lists a doubt.", "r²SCAN+rVV10": 174.0, "PBEsol": 184.0, "LDA": 144.0}, {"member": "Na", "note": "The field switches it in r²SCAN+rVV10 and PBEsol. Its own record lists a doubt.", "r²SCAN+rVV10": 162.0, "PBEsol": 172.0, "LDA": 136.0}], "agreement": {"margin": 4.3, "all methods": {"on_each_member's_sign": {"agree": 2, "disagree": 0}, "on_each_pair's_order": {"agree": 1, "disagree": 0}}, "PBEsol against r²SCAN+rVV10": {"on_each_member's_sign": {"agree": 2, "disagree": 0}, "on_each_pair's_order": {"agree": 1, "disagree": 0}, "mean_difference": 10.0, "mean_absolute_difference_as_percent_of_the_mean_size": 6.0, "mean_absolute_difference_in_changes_between_members_as_percent_of_their_mean_size": 0.0}, "LDA against r²SCAN+rVV10": {"on_each_member's_sign": {"agree": 2, "disagree": 0}, "on_each_pair's_order": {"agree": 1, "disagree": 0}, "mean_difference": -28.0, "mean_absolute_difference_as_percent_of_the_mean_size": 16.7, "mean_absolute_difference_in_changes_between_members_as_percent_of_their_mean_size": 33.3}}}, {"quantity": "the gap, in eV", "methods_and_checks": ["DFT in VASP at 0 K, in small ordered cells, from structures that the learned potential PET-MAD proposed. Each functional has its own relaxations, but for the hybrids and any G₀W₀, which are on the r²SCAN+rVV10 structures. Of the checks against measurements that bear on such cells, HSE06 passed 1 and missed none, as the members' records say. A doped cell is one arrangement in one shape of cell, either of which can decide the sign of a change."], "members": [{"member": "K", "note": "Its own record lists a doubt.", "r²SCAN+rVV10": 2.7, "PBEsol": 2.35, "LDA": 2.3, "HSE06": 3.84, "dielectric-dependent hybrid": 3.79}, {"member": "Na", "note": "Its own record lists a doubt.", "r²SCAN+rVV10": 2.82, "PBEsol": 2.45, "LDA": 2.44, "HSE06": 3.97, "dielectric-dependent hybrid": 3.93}], "agreement": {"margin": 0.02, "all methods": {"on_each_member's_sign": {"agree": 2, "disagree": 0}, "on_each_pair's_order": {"agree": 1, "disagree": 0}}, "PBEsol against r²SCAN+rVV10": {"on_each_member's_sign": {"agree": 2, "disagree": 0}, "on_each_pair's_order": {"agree": 1, "disagree": 0}, "mean_difference": -0.36, "mean_absolute_difference_as_percent_of_the_mean_size": 13.0, "mean_absolute_difference_in_changes_between_members_as_percent_of_their_mean_size": 16.7}, "LDA against r²SCAN+rVV10": {"on_each_member's_sign": {"agree": 2, "disagree": 0}, "on_each_pair's_order": {"agree": 1, "disagree": 0}, "mean_difference": -0.39, "mean_absolute_difference_as_percent_of_the_mean_size": 14.1, "mean_absolute_difference_in_changes_between_members_as_percent_of_their_mean_size": 16.7}, "HSE06 against r²SCAN+rVV10": {"on_each_member's_sign": {"agree": 2, "disagree": 0}, "on_each_pair's_order": {"agree": 1, "disagree": 0}, "mean_difference": 1.15, "mean_absolute_difference_as_percent_of_the_mean_size": 41.5, "mean_absolute_difference_in_changes_between_members_as_percent_of_their_mean_size": 8.3}, "dielectric-dependent hybrid against r²SCAN+rVV10": {"on_each_member's_sign": {"agree": 2, "disagree": 0}, "on_each_pair's_order": {"agree": 1, "disagree": 0}, "mean_difference": 1.1, "mean_absolute_difference_as_percent_of_the_mean_size": 39.9, "mean_absolute_difference_in_changes_between_members_as_percent_of_their_mean_size": 16.7}}}]}